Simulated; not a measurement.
{"formula": "Ba4SrMn2O9", "space_group": "P321", "property": "refractive index and optical absorption", "method": {"name": "r²SCAN+U by independent particles, moved to HSE06's gap, without excitons, local fields, phonons or spin–orbit coupling", "program": "dft", "known_error": "We have no test on magnets, and in our tests on 54 other crystals with direct gaps over 1.2 eV, it missed the refractive index measured below the gap by 3% on average."}, "notes": ["In a magnet one shift for all transitions is crude, and those within an ion's own shell, which colour many such crystals, are missing.", "The onsets share the error of HSE06's gap. In our tests on 44 magnetic insulators of 3d metals, HSE06 missed the measured gap, mostly an edge of absorption, by 0.7 eV on average, and was usually too wide.", "The remaining notes are on the crystal's structure and ground state.", "In our tests on oxides, the gap in r²SCAN with a U missed measured ones by 0.5 eV on average, and was about as often too wide as too narrow.", "r²SCAN+U can choose the wrong magnetic order, or give one to a crystal that really has none."], "values": {"refractive_index_at_long_wavelengths": 2.08, "electronic_permittivity": 4.33, "refractive_index_at_589_nm": 2.15, "refractive_index_at_589_nm_by_polarisation": {"across c": 2.12, "along c": 2.21}, "birefringence_at_long_wavelengths": 0.067, "birefringence_at_589_nm": 0.082, "abbe_number": 21, "onset_of_direct_absorption_at_1_per_μm_eV": 4.07, "onset_above_band_gap_eV": 0.07, "onset_of_direct_absorption_at_10_per_μm_eV": 4.2, "direct_absorption_at_589_nm_per_μm": 0, "efficiency_of_an_ideal_solar_cell_0.5_μm_thick_by_direct_absorption_percent": 0.0}, "structure": {"cell": {"a": 10.116, "c": 8.438}, "sites": [["Ba", "3e", 0.3612, 0, 0], ["Ba", "3f", 0.3257, 0, 0.5], ["Ba", "6g", 0.0305, 0.6919, 0.7386], ["Sr", "1a", 0, 0, 0], ["Sr", "2d", "1/3", "2/3", 0.2474], ["Mn", "2c", 0, 0, 0.3472], ["Mn", "2d", "1/3", "2/3", 0.591], ["Mn", "2d", "1/3", "2/3", 0.9], ["O", "3f", 0.8567, 0, 0.5], ["O", "6g", 0.007, 0.1628, 0.2221], ["O", "6g", 0.1801, 0.5261, 0.7467], ["O", "6g", 0.1835, 0.6807, 0.0254], ["O", "6g", 0.1833, 0.6769, 0.4681]], "relaxed_in": "r²SCAN+U (U = 1.7 eV on Mn)", "starting_structure": "a guess, made by putting other elements into another crystal's structure, and relaxing or resizing it with learned potentials"}, "ground_state": {"method": "r²SCAN+U", "program": "dft", "energy_above_hull_meV_per_atom": 0, "magnetic_order": "antiferromagnetic"}, "notes_on_the_results": {"notes": ["Every transition is moved up by 1.13 eV, which makes the least direct gap 4.00 eV, as in HSE06. That is also its band gap.", "The transition across r²SCAN+U's least direct gap, at Γ, is weak: its Kane energy 2|p|²/m is 0.07 eV, as a mean over polarisations (0.11 across c and 0.00 along c). That is summed over the 2 transitions within about 0.03 eV of the lowest. The first transition at that point whose mean Kane energy is 1 eV or more lies 1.58 eV higher.", "The polarisations' onsets lie close together: their spread, from where one reaches 1 per μm to where all do, is 0.02 eV.", "Up to 11 eV, the mean ε₂, smoothed by 0.1 eV, has peaks of 3.6 at 4.5 eV, 6.0 at 5.9 eV, 6.6 at 6.6 eV and 4.2 at 8.0 eV."]}, "run_times": {"this_property": ["HSE06 single point with band energies (48 atoms, 12 k-points, bands at 2 k-points, spin-polarised): 2.2 min on 32 vCPUs (AMD EPYC).", "r²SCAN+U single point with independent-particle optics (48 atoms, 80 k-points, 460 bands, k·p interpolation between the k-points, spin-polarised): 6.2 min on 16 vCPUs (AMD EPYC).", "r²SCAN+U single point with independent-particle optics (48 atoms, 80 k-points, 1 k-point for the optics, 183 empty bands, spin-polarised): 4.4 min on 16 vCPUs (AMD EPYC).", "Together these used 4.0 vCPU-hours."]}}